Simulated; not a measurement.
{"formula": "Ba3Zn2Si4", "space_group": "C2/m", "property": "optical response and colour of a metal", "method": {"name": "r²SCAN", "program": "dft", "known_error": "In our tests on 21 metals, its reflectance near 633 nm missed the measured one by 4 percentage points in the median, but by 19 to 28 in copper, TiN and AuAl₂, and in an earlier test by 38 in VN."}, "notes": ["The spectrum is that of independent particles, without local fields or spin–orbit coupling. The free electrons' damping isn't calculated, but taken as 0.1 eV. The transitions between bands are smeared by 0.1 eV, and their lifetimes, which would smooth peaks and dips, are left out.", "A reflectance is a flat surface's at normal incidence, and the colour is that of its mirror reflection in daylight. They and ε are means over polarisations. The film is free-standing and has that mean ε, and the sunlight is AM1.5G. The sphere is far smaller than the wavelength, and a value for a range is a mean over photon energy.", "The lowest plasmon is taken as the first energy at which ε₁ rises through zero with an ε₂ under 2, or under 5 if that zero is sharp. The strongest peak of energy loss can lie far higher. Over 8 eV ε₁ often grazes zero, so the plasmon can be many eV wide, and another zero could have counted. Its energy hasn't been tested against measurement."], "values": {"unscreened_plasma_energy_of_free_electrons_eV": 1.97, "least_unscreened_plasma_energy_over_polarisations_eV": 1.01, "polarisation_of_plasmon_and_onset": "in the direction in which the crystal conducts best", "lowest_plasmon_eV": 11.2, "interband_onset_eV": null, "reflectance_percent": {"450 nm": 39, "550 nm": 39, "633 nm": 39, "650 nm": 39}, "permittivity_at_633_nm": {"ε1": 8.4, "ε2": 12}, "interband_ε2": {"0.5 eV": 13, "0.75 eV": 17, "1 eV": 14, "1.25 eV": 11, "1.5 eV": 11, "2 eV": 12, "3 eV": 13, "5 eV": 8.3}, "colour_CIELAB": {"L*": 69, "a*": -1, "b*": -1, "C*": 1}, "sunlight_absorbed_by_an_opaque_piece_percent": 60, "daylight_through_a_10_nm_film_percent": 34, "width_of_hyperbolic_range_eV": 0.0, "absorption_of_a_small_sphere_in_water_um2_per_um3": {"400 to 700 nm": 12, "700 to 1350 nm": 5.8}, "mean_interband_ε2_from_800_to_2500_nm": 13}, "structure": {"cell": {"a": 12.451, "b": 4.256, "c": 8.908, "beta": 91.23}, "sites": [["Ba", "2a", 0, 0, 0], ["Ba", "4i", 0.338, 0, 0.3292], ["Zn", "4i", 0.388, 0, 0.7156], ["Si", "4i", 0.0575, 0, 0.3915], ["Si", "4i", 0.2809, 0, 0.943]], "relaxed_in": "r²SCAN", "starting_structure": "a calculated one from the Alexandria database"}, "ground_state": {"method": "r²SCAN", "program": "dft", "energy_above_hull_meV_per_atom": 0, "magnetic_order": "none"}, "notes_on_the_results": {"notes": ["The free electrons' plasma energy is 1.97 eV (2.5 along b, 2.1 at 30° from a and 1.0 at 31° from c). The plasmon is given for light polarised in the direction in which the crystal conducts best. That polarisation's ε₁ first rises through zero at 0.53 eV, but with an ε₂ of 16 that is too damped to count as a plasmon. The lowest zero that is sharp, or has little loss, is the plasmon at 11.20 eV.", "Up to 8 eV, the mean ε₂ of the transitions between bands has local peaks of 17 at 0.8 eV and 14 at 2.9 eV. For light polarised in the direction in which the crystal conducts best, the ε₂ of the transitions between bands is already over 1 at 0.3 eV, the lowest energy that is looked at, so no onset is given. A clear window, in which it stays under 1 just above the plasmon, is looked for only where the plasmon lies under 5 eV.", "At 633 nm, by axis, ε is 7.1 + 8.0i at 42° from a, 8.8 + 11i along b and 9.4 + 16i at 41° from c. Depending on the polarisation, the reflectance runs from 32 to 45%, a contrast of 13 points.", "The absorption of a small sphere of it in water has no strong, clear peak between 0.5 and 5 eV, but rises to 66 μm² per μm³ by 5 eV. The sphere's plasmon needs ε₁ near −3.5 and a small ε₂.", "From 3.44 eV to 5.28 eV, ε₁ is negative for one polarisation and positive for another, and that is the widest of several such stretches. But to count as hyperbolic it has to be larger in size than ε₂ in both, and no such range is 0.05 eV wide. Within that stretch it comes nearest at 4.75 eV, where ε is −4.0 + 7.7i along b and 5.4 + 10i at 35° from a."]}, "run_times": {"this_property": ["r²SCAN single point with independent-particle optics (9 atoms, 240 k-points, 81 empty bands, k·p interpolation between the k-points): 61 min on 4 vCPUs (AMD EPYC)."]}}